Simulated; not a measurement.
{"formula": "LaYb3S6", "space_group": "P2_1/m", "property": "magnetic ground state among collinear orders", "method": {"name": "r²SCAN+rVV10", "program": "dft", "known_error": "On compounds of Ce, Yb and the actinides in our tests, it told rightly whether a magnet has a net moment or is an antiferromagnet in 29 of 41, and gave moments to 30 of 43 that have no magnetic order."}, "notes": ["The moments are spins alone, and a site's is that within a sphere whose radius is about 0.4 of its atom's shortest bond.", "A label such as Yb1 counts that element's sites, in the structure's order.", "The values with spin–orbit coupling rest on a further run, with no atom moved and the spins started along c. All the others leave it out.", "r²SCAN binds trivalent Yb too weakly, by about 0.6 eV for each Yb atom beyond its usual error, and divalent YbCl₂ by 0.4, in our tests against measurement. It also puts Yb's filled 4f levels too high, which narrows the gap of a compound of divalent Yb or closes it.", "r²SCAN+rVV10 can give a metal moments that are too large, or that the real one lacks, and can choose the wrong order."], "caution": "Some of these results are doubtful; see the notes after them.", "values": {"magnetic_order": "antiferromagnetic", "kind_of_order_is_decided_in_this_method": true, "net_moment_μB_per_formula_unit": 0.0, "site_moments_μB": {"Yb1": [0.74, -0.74], "Yb2": [0.72, -0.72], "Yb3": [0.73, -0.73]}, "with_spin_orbit": {"sizes_of_spin_moments_μB": {"Yb": 0.65}}, "without_it_on_the_same_k_points": {"sizes_of_spin_moments_μB": {"Yb": 0.73}}, "list_of_orders": [{"order": "the ground state's order (spins opposed in all of the Yb1–Yb1 pairs at 3.99 Å, half of the Yb2–Yb2 pairs at 4.06 Å, half of the Yb2–Yb3 pairs at 4.52 Å, all at 4.80 Å, all of the Yb1–Yb2 pairs at 5.13 Å, all of the Yb1–Yb3 pairs at 6.13 Å and none at 7.02 Å)", "energy_meV_per_magnetic_atom": -8.7}, {"order": "spins opposed in none of the Yb1–Yb1 pairs at 3.99 Å, all of the Yb2–Yb2 pairs at 4.06 Å, half of the Yb2–Yb3 pairs at 4.52 Å, half at 4.80 Å, all of the Yb1–Yb2 pairs at 5.13 Å, half of the Yb1–Yb3 pairs at 6.13 Å and half at 7.02 Å", "energy_meV_per_magnetic_atom": -7.7}, {"order": "spins opposed in all of the Yb1–Yb1 pairs at 3.99 Å, half of the Yb2–Yb2 pairs at 4.06 Å, half of the Yb2–Yb3 pairs at 4.52 Å, none at 4.80 Å, all of the Yb1–Yb2 pairs at 5.13 Å, all of the Yb1–Yb3 pairs at 6.13 Å and all at 7.02 Å", "energy_meV_per_magnetic_atom": -7.6}, {"order": "spins opposed in none of the Yb1–Yb1 pairs at 3.99 Å, none of the Yb2–Yb2 pairs at 4.06 Å, all of the Yb2–Yb3 pairs at 4.52 Å, all at 4.80 Å, none of the Yb1–Yb2 pairs at 5.13 Å, all of the Yb1–Yb3 pairs at 6.13 Å and all at 7.02 Å", "energy_meV_per_magnetic_atom": 0}]}, "structure": {"cell": {"a": 11.234, "b": 3.984, "c": 10.858, "beta": 108.52}, "sites": [["La", "2e", 0.1991, 0.25, 0.0549], ["Yb", "2e", 0.0005, 0.25, 0.6836], ["Yb", "2e", 0.3345, 0.25, 0.4503], ["Yb", "2e", 0.5866, 0.25, 0.1615], ["S", "2e", 0.1075, 0.25, 0.4759], ["S", "2e", 0.2531, 0.25, 0.8009], ["S", "2e", 0.5515, 0.25, 0.3909], ["S", "2e", 0.5928, 0.25, 0.9173], ["S", "2e", 0.768, 0.25, 0.7266], ["S", "2e", 0.9609, 0.25, 0.1194]], "relaxed_in": "r²SCAN+rVV10", "starting_structure": "a calculated one from the Materials Project"}, "ground_state": {"method": "r²SCAN+rVV10", "program": "dft", "energy_above_hull_meV_per_atom": 56}, "notes_on_the_results": {"notes": ["By their coarse meshes of k-points, the list's energies can be several meV off.", "The crystal's relaxation moved far from the starting structure.", "Spins are opposed in half of the Yb3–Yb3 pairs at 3.96 Å and in all of the Yb1–Yb1 pairs at 3.98 Å.", "This is the lowest state found from 50 collinear starts. The list's distances and energies, per Yb, are from rougher runs with fewer k-points, on the structure relaxed from parallel spins. With the two compared states relaxed and with the full k-points, this state lies 11.7 meV per Yb below the state that parallel spins led to. Some spins of a parallel start turned over by themselves, so there is no relaxed parallel state to compare with. The list leaves out further states, from −7.3 up.", "With an open 4f shell on Yb, the crystal may really have a gap: in our tests r²SCAN left none in NaYbS₂, to which HSE06 gave 2.2 eV."]}}